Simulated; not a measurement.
{"formula": "La7Y2", "space_group": "P-31m", "property": "plasma frequency and Fermi velocity", "method": {"name": "r²SCAN", "program": "The DFT code and BoltzTraP2 26.3.1", "known_error": "In our tests on 28 metals, its plasma frequencies missed the measured ones by 13% in the median and were mostly too high, most of all in the magnets Fe and FeSn, at 1.7 and 2.6 times the measured."}, "notes": ["BoltzTraP2 interpolated the bands from 3456 irreducible k-points. The sums over the Fermi surface are at 300 K, without spin–orbit coupling. The plasma frequency is Drude's, unscreened. All electrons are taken to have one mean free path λ, which isn't calculated. Correlations that make electrons heavier are left out.", "These are the figures of the magnetic order that is given, and can change much with that order.", "The remaining notes are on the crystal's structure and ground state.", "r²SCAN can give a metal moments that are too large, or that the real one lacks, and can choose the wrong order."], "structure": {"cell": {"a": 6.532, "c": 9.135}, "sites": [["La", "1a", 0, 0, 0], ["La", "6k", 0.3346, 0, 0.3325], ["Y", "2c", "1/3", "2/3", 0]], "relaxed_in": "r²SCAN", "starting_structure": "a calculated one from the Alexandria database"}, "values": {"plasma_frequency_eV": 2.58, "rms_fermi_velocity_1e5_m_per_s": 2.93, "resistivity_times_mean_free_path_1e-16_ohm_m2": 24.1, "lowest_plasma_frequency_eV": 2.56, "highest_plasma_frequency_eV": 2.59, "resistivity_times_mean_free_path_along_best_axis_1e-16_ohm_m2": 24.0, "resistivity_times_mean_free_path_along_worst_axis_1e-16_ohm_m2": 24.1, "spin_polarisation_of_current_percent": -17}, "ground_state": {"method": "r²SCAN", "program": "dft", "energy_above_hull_meV_per_atom": 17, "magnetic_order": "ferromagnetic"}, "notes_on_the_results": {"notes": ["The plasma frequency is 2.59 eV in the ab plane and 2.56 along c, with a root mean square of 2.58.", "The resistivity times λ is 24.1 × 10⁻¹⁶ Ω m² in the ab plane and 24.0 along c, with a harmonic mean of 24.1.", "The mean plasma frequency is 1.66 eV for the majority spin and 1.97 eV for the minority spin, which add in squares. In these sums the two spins have 0.61 and 0.50 states per eV and atom, with root-mean-square velocities of 2.55 and 3.33 × 10⁵ m/s. With one relaxation time, the current's spin polarisation is 17%, in favour of the minority spin."]}, "run_times": {"this_property": ["r²SCAN single point with band energies, 15 runs (9 atoms, 384 k-points, spin-polarised): from 48 s (bands at 32 k-points) to 1.8 min (bands at 864 k-points) on 16 vCPUs (AMD EPYC), summing to 20 min.", "BoltzTraP2, band interpolation and Boltzmann transport, 5 runs (9 atoms): from 4 s (19 bands, 32 irreducible k-points) to 24 s (21 bands, 1,465 irreducible k-points) on 4 vCPUs (AMD EPYC), summing to 46 s.", "BoltzTraP2, band interpolation and Boltzmann transport (9 atoms, 21 bands, 3,456 irreducible k-points): 68 s on 32 vCPUs (AMD EPYC).", "Together these used 5.9 vCPU-hours."]}}